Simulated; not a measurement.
{"formula": "Cd3In2Se3S3", "space_group": "R3", "property": "refractive index and optical absorption", "method": {"name": "r²SCAN+rVV10 by independent particles, moved to HSE06's gap, without excitons, local fields, phonons or spin–orbit coupling", "program": "dft", "known_error": "In our tests on 54 crystals with direct gaps over 1.2 eV, it missed the refractive index measured below the gap by 3% on average, while Abbe numbers were about a quarter too high, and absorption near the edge was often only half the measured."}, "notes": ["The onsets share the error of HSE06's gap. In our tests on 150 semiconductors to which it gave 1 to 4 eV, HSE06 missed the measured gap by 0.3 eV on average, and was up to about 1 eV too narrow in ionic ones.", "The remaining notes are on the crystal's structure and ground state.", "The gap in r²SCAN+rVV10 is typically 20 to 30% too narrow, by our tests."], "caution": "Some of these results are doubtful; see the notes after them.", "structure": {"cell": {"a": 7.259, "c": 20.06}, "sites": [["Cd", "9b", 0.002, 0.3016, 0], ["In", "3a", 0, 0, 0.1652], ["In", "3a", 0, 0, 0.4975], ["Se", "3a", 0, 0, 0.2938], ["Se", "3a", 0, 0, 0.6274], ["Se", "3a", 0, 0, 0.9331], ["S", "9b", 0.0015, 0.3486, 0.7929]], "relaxed_in": "r²SCAN+rVV10", "starting_structure": "a calculated one, made by putting other elements into a structure from the Materials Project or the Crystallography Open Database and relaxing it with the learned potential PET-OMat"}, "values": {"refractive_index_at_long_wavelengths": 2.39, "electronic_permittivity": 5.72, "refractive_index_at_589_nm": 2.65, "refractive_index_at_589_nm_by_polarisation": {"across c": 2.59, "along c": 2.76}, "birefringence_at_long_wavelengths": 0.038, "birefringence_at_589_nm": 0.164, "abbe_number": null, "onset_of_direct_absorption_at_1_per_μm_eV": 1.91, "onset_above_band_gap_eV": 0.05, "onset_of_direct_absorption_at_10_per_μm_eV": 3.48, "direct_absorption_at_589_nm_per_μm": 2.7, "efficiency_of_an_ideal_solar_cell_0.5_μm_thick_by_direct_absorption_percent": 23.5}, "ground_state": {"method": "r²SCAN+rVV10", "program": "dft", "energy_above_hull_meV_per_atom": 62, "magnetic_order": "none"}, "notes_on_the_results": {"notes": ["Every transition is moved up by 0.52 eV, which makes the least direct gap 1.86 eV, as in HSE06. That is also its band gap.", "The transition across r²SCAN+rVV10's least direct gap, at Γ, is allowed: its Kane energy 2|p|²/m is 3.18 eV, as a mean over polarisations (4.8 across c and 0.00 along c). That is summed over the 2 transitions within about 0.03 eV of the lowest.", "Some polarisation reaches 1 per μm at 1.88 eV, and at 2.07 eV all of them do, a spread of 0.19 eV. By axis, it is first reached at 1.88 eV across c and 2.07 eV along c.", "Up to 9 eV, the mean ε₂, smoothed by 0.1 eV, has peaks of 8.3 at 5.0 eV, 7.5 at 6.1 eV and 7.9 at 6.9 eV.", "Light of 589 nm lies above the direct gap, so the index there is the real part of a complex one, which we haven't tested and which can change fast with the wavelength. The mean index doesn't rise from 656 nm to 486, where it is 2.63 and 2.61, so it has no Abbe number.", "Sunlight (AM1.5G) offers 18.1 mA/cm² above the band gap of 1.86 eV, of which a film 500 nm thick on a mirror, with no reflection at its front, absorbs 16.4. With only the radiative loss of a perfect absorber with that gap, a film's efficiency would be 23.5%.", "Spin–orbit coupling, which is left out, narrows the least direct gap by 0.13 eV, and may move the onsets by as much."]}, "run_times": {"this_property": ["HSE06 single point (11 atoms, 4×4×4 k-mesh): 31 s on 16 vCPUs (Intel Xeon).", "r²SCAN+rVV10 single point with independent-particle optics (11 atoms, 4×4×4 k-mesh, 131 bands, k·p interpolation between the k-points): 88 s on 4 vCPUs (Intel Xeon).", "r²SCAN+rVV10 single point with independent-particle optics (11 atoms, 4×4×4 k-mesh, 1 k-point for the optics, 18 empty bands): 96 s on 4 vCPUs (Intel Xeon).", "Together these used 21 vCPU-minutes."]}}